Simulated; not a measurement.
{"formula": "TlCdMoF6", "space_group": "P-31c", "property": "effective masses", "method": {"name": "r²SCAN+U without spin–orbit coupling or phonons, as the bare bands' conductivity masses, averaged over each edge's carriers at 300 K", "program": "The DFT code and BoltzTraP2 26.3.1"}, "notes": ["A carrier's mass is the harmonic mean over directions.", "The distance to the next band is the least at one k-point, among the states within 0.1 eV of the edge.", "A density-of-states mass is that of one band with both spins which would hold as many carriers.", "Spin–orbit coupling on its heavy atoms can change the masses markedly.", "The moments are held in their order, which a real crystal may have lost at 300 K. Another order, even of nearly the same energy, can halve or double a heavy mass.", "These masses can depend strongly on the U, and with the same U two codes differed by a quarter in one of our tests. Real carriers in such a crystal may hop as small polarons, which are left out.", "Coordinates of k are in the reciprocal axes of the conventional cell.", "The remaining notes are on the crystal's structure and ground state.", "The gap in r²SCAN+U may be too narrow, but a U on Mo or W can also open a gap in a crystal that is really a metal.", "r²SCAN+U can choose the wrong magnetic order, or give one to a crystal that really has none."], "caution": "Some of these results are doubtful; see the notes after them.", "structure": {"cell": {"a": 5.847, "c": 11.402}, "sites": [["Tl", "2b", 0, 0, 0], ["Cd", "2c", "1/3", "2/3", 0.25], ["Mo", "2d", "2/3", "1/3", 0.25], ["F", "12i", 0.0218, 0.3799, 0.6531]], "relaxed_in": "r²SCAN+U (U = 2.7 eV on Mo)", "starting_structure": "a calculated one from the Alexandria database"}, "values": {"electron_mass_mₑ": 0.71, "electron_masses_by_direction_mₑ": {"in the ab plane": 0.69, "along c": 0.77}, "electron_density_of_states_mass_mₑ": 0.48, "effective_density_of_conduction_states_at_300_K_per_cm3": 8.2e+18, "conduction_bottom_at": "Γ", "distance_to_the_next_conduction_band_of_its_spin_eV": 0.51, "distance_to_the_conduction_bottom_of_the_other_spin_eV": 0.05, "hole_mass_mₑ": 3.9, "hole_masses_by_direction_mₑ": {"in the ab plane": 4.1, "along c": 3.5}, "hole_density_of_states_mass_mₑ": 3.2, "effective_density_of_valence_states_at_300_K_per_cm3": 1.4e+20, "valence_top_at": "near k = (0.66, −0.33, 0.36)", "distance_to_the_next_valence_band_of_its_spin_eV": 0.03, "distance_to_the_valence_top_of_the_other_spin_eV": 1.43}, "ground_state": {"method": "r²SCAN+U", "program": "dft", "energy_above_hull_meV_per_atom": 41, "magnetic_order": "ferromagnetic", "kind_of_order_is_decided_in_this_method": false}, "notes_on_the_results": {"notes": ["The remaining notes are on the crystal's structure and ground state.", "The magnetic order is undecided, since the lowest states are too close to rank with confidence.", "The gap depends on the order: in r²SCAN+U and on the same k-points, another state, with opposed spins and no net moment, has a gap that is 0.11 eV wider."], "on_the_method": {"known_error": "We have no test on magnets or on bands as narrow as its holes', whose masses depend strongly on the functional and the U, and whose real carriers often hop as small polarons."}}, "run_times": {"this_property": ["r²SCAN+U single point with band energies, 6 runs (18 atoms, 150 k-points, spin-polarised): from 13 s (bands at 1 k-point) to 2.9 min (bands at 320 k-points) on 16 vCPUs, summing to 5.7 min.", "BoltzTraP2, band interpolation and Boltzmann transport (18 atoms, 10 bands, 213 irreducible k-points): 8 s on 4 vCPUs (AMD EPYC).", "Together these used 92 vCPU-minutes."]}}